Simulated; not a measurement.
{"material": "PtIn with Al on 2 of 10 In sites", "family": "alloyed compounds of solder joints and wire bonds", "design": {"compound": "PtIn", "pad_additive": "none", "pad_percent": 30, "solder_additive": "Al", "solder_percent": 20}, "formula": "Pt5In4Al", "started_from": "a structure of the plain compound from a list of calculated crystals, which a learned potential may have relaxed", "space_group_of_that_start": "C2/m", "method": "r²SCAN, at 0 K, with the cell and atoms relaxed and without spin–orbit coupling", "check_against_measurements": {"summary": "For plain compounds the change of volume passed its check against diffraction, where differences between two missed by 1.6 percentage points (root mean square, 106 crystals), or 2.1 for those of Fe and Co (19). So did an additive's effect on it in alloys without Fe or Co, missing by 0.8 in 10 series. The heat was compared with calorimetry on 52 crystals, and on 11 additions, whose effects it missed by 3.7 kJ for each mole of atoms, against a bar of 2.5, and the energy above rivals is unchecked.", "properties": {"change of volume": {"bar": "missed, with an error in an additive's effect of 1.01 percentage points in alloys with Fe or Co, the only ones that missed, against a bar of 1 and 1.7 for predicting no change", "least_change_taken_as_resolved": "2.2 percentage points"}, "heat of reaction": {"bar": "missed, with an error in a change of 11 kJ for each mole of atoms, against a bar of 8 and 27 for predicting no change", "least_change_taken_as_resolved": "11.1 kJ/mol of atoms"}}}, "warnings": "The compound is in the lowest of the ordered structures that were tried, which isn't always the one that is known, and it may form only when hot or under pressure. Most measured compounds of Cu, Ni, Fe and Co give out more heat than is calculated, so a positive heat needn't mean that one doesn't form. The rivals are the elements and a list of binary compounds, calculated in the same way, with no solid solutions or ternary compounds. Phonons aren't tested.", "volume_change_on_forming_from_the_solid_elements_percent": -8.16, "heat_of_formation_kJ_per_mole_of_atoms": -64.35, "energy_above_its_rivals_kJ_per_mole_of_atoms": 2.77, "rivals_lowest_mixture_by_shares_of_the_atoms": {"Pt3In2": 0.5, "PtAl": 0.2, "PtIn2": 0.3}, "largest_move_of_an_atom_on_relaxing_angstrom": 0.16, "largest_strain_of_the_cells_shape_percent": 2.0, "passes_the_test_of_stability": true, "test_of_stability": "On relaxing, no atom moves by over 0.6 Å and the cell's shape strains by at most 12%. The crystal also lies at most 5 kJ for each mole of atoms above its rivals, or, if the compound without additives already lies above its own rivals, at most 5 kJ more than that.", "volume_cubic_angstrom_per_atom": 18.135, "density_g_per_cm3": 13.384, "structure_before_relaxing": {"cell_angstrom": [[6.5393, -2.1938, 0.0], [6.5393, 2.1938, 0.0], [-4.141, 0.0, 6.3374]], "symbols": ["Al", "In", "In", "In", "In", "Pt", "Pt", "Pt", "Pt", "Pt"], "fractional_positions": [[0.5, 0.5, 0.5], [0.84994, 0.84994, 0.15352], [0.15006, 0.15006, 0.84648], [0.62864, 0.62864, 0.24545], [0.37136, 0.37136, 0.75455], [0.0, 0.0, 0.0], [0.74059, 0.74059, 0.7362], [0.25941, 0.25941, 0.2638], [0.89222, 0.89222, 0.5576], [0.10778, 0.10778, 0.4424]]}, "structure_after_relaxing": {"cell_angstrom": [[6.4579, -2.1735, -0.0075], [6.4579, 2.1735, -0.0075], [-4.0977, 0.0, 6.4646]], "symbols": ["Al", "In", "In", "In", "In", "Pt", "Pt", "Pt", "Pt", "Pt"], "fractional_positions": [[0.5, 0.5, 0.5], [0.84738, 0.84738, 0.14655], [0.15262, 0.15262, 0.85345], [0.62717, 0.62717, 0.25024], [0.37283, 0.37283, 0.74976], [-0.0, -0.0, -0.0], [0.73143, 0.73143, 0.72305], [0.26857, 0.26857, 0.27695], [0.90498, 0.90498, 0.55866], [0.09502, 0.09502, 0.44134]]}, "additives_sites": "One ordered arrangement, the lowest that the learned potential PET-MAD found on relaxing candidates. It also gave the starting volume.", "unused_percentage": "Where the design's additive is \"none\", nothing is added, and the percentage beside it has no effect.", "run_times": ["search of arrangements with the learned potential PET-MAD (20 atoms): 40 s on 16 vCPUs (Intel Xeon).", "r²SCAN relaxation of the cell, 2 runs (10 atoms): 38 to 77 s each on 16 vCPUs (AMD EPYC).", "r²SCAN bands in the DFT code (10 atoms): 15 s on 16 vCPUs (AMD EPYC)."]}